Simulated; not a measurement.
{"material": "amorphous Si₀.₇Y₀.₃O₁.₈₅ on InAlAs₂", "family": "amorphous insulators on silicon, germanium and other cubic channels", "design": {"channel": "InAlAs2", "host": "Si", "guest": "Y", "share": 0.3, "nitrogen": 0}, "what": "one periodic stack of amorphous Si₀.₇Y₀.₃O₁.₈₅ and InAlAs₂(001), with two interfaces", "formula": "Al24In24Y16As40O110Si37", "method": "A stack is periodic, with two abrupt interfaces on InAlAs₂(001), and has no native oxide, interlayer, hydrogen or fixed charge. Both of the channel's faces end in Al and In. The insulator has just enough extra anions to take the electrons of the faces' cut bonds. The channel is an unstrained, ordered cell of eight atoms, and not a random alloy. The insulator was melted and quenched between the faces by the learned potential PET-MAD, with every mass set to 25 u, under restraints that keep the channel whole, its back bonds free of anions, the anions apart and the film unpolarised. Then r²SCAN relaxed it for up to about eight steps at one k-point, with the channel's inner planes held, and lined up the two sides by the potentials at their atoms. The insulator's edges are medians over 6 cells of the glass alone, which PET-MAD quenched and r²SCAN relaxed. They are from PBE0 with 1/ε∞ of exact exchange, in one snapshot of PET-MAD's zero-point and 300 K vibrations. The channel's edges are HSE06's at r²SCAN's lattice, with the valence edge raised as spin–orbit coupling raises r²SCAN's. The code is our DFT code, but for the channel's lattice and spin–orbit shift and the glass's ε∞, which are VASP's.", "check_against_measurements": {"summary": "This method failed its check, against internal photoemission from one group on 12 channels and photoemission from seven groups on silicon. Between channels, a change in the insulator's conduction edge over the channel's valence edge was 0.68 eV off (root mean square), where 0.5 was allowed and predicting no change gives 0.70. A change of insulator was 0.69 eV off for electrons, against 0.64, and 0.87 for holes, against 0.92. Without silica, both were about twice as far off as predicting no change. Against internal photoemission, the conduction edges of insulators other than silica lay 0.5 eV too low on silicon, on average, and 0.5 eV too high on germanium. Barriers for holes were 0.7 eV too high on average, and Al₂O₃'s and HfO₂'s on silicon 0.9 to 2.3 eV too high. Nine of the alloy channels weren't compared, SiGe among them. The channel's gap, which the barrier for electrons subtracts, is unchecked, as are the density, the permittivity and the bonds.", "properties": {}}, "caveats": ["The potential feels no long-range field, and it sets where the ions near the interface end up, and so the interface's dipole. Melting eight pairs again in r²SCAN moved their mean barriers by up to 0.7 eV, and the standard errors leave that out.", "A stack has a gap if r²SCAN gives it over 0.3 eV at its one k-point. The others are averaged in, and the mean is unsound if they are the majority.", "By our own rule, a cell is partly crystallised if its cations' strongest Bragg peak is over half a perfect crystal's. Glassy ones have 0.15 to 0.4 of it, and some lie between.", "The hybrid's gaps of these glasses can miss those of real films by about 2 eV either way. Silica's is 9.9 eV against a measured 8.9 (Afanas'ev and Stesmans, 2000)."], "this_stack": {"electron_barrier_ev": 2.597, "hole_barrier_ev": 3.854, "r2scan_gap_at_one_k_point_ev": 1.702}, "mean_of_all_stacks": {"electron_barrier_ev": 2.525, "hole_barrier_ev": 3.926, "percent_with_a_gap": 100.0}, "partly_crystallised": false, "strongest_bragg_peak_of_the_cations": 0.153, "mean_atom_of_the_channel_faces": {"bonds_to_insulator_anions": 2.188, "bonds_to_insulator_cations": 0.125, "bonds_along_the_face": 0.0, "share_with_under_four_bonds": 0.062}, "largest_force_left_ev_angstrom": 0.075, "quench_ps": 13.8, "structure_from_learned_potential": {"lattice_angstrom": [[11.771, 0.0, 0.0], [0.0, 11.771, 0.0], [0.0, 0.0, 32.786]], "sites_fractional": [["Al", 0.9807, 0.985, 0.4486], ["In", 0.3064, 0.2936, 0.4485], ["Al", 0.962, 0.5192, 0.4566], ["In", 0.2241, 0.7286, 0.4526], ["Al", 0.4959, 0.9782, 0.4507], ["In", 0.7341, 0.2633, 0.4369], ["Al", 0.4945, 0.5434, 0.4573], ["In", 0.7973, 0.7607, 0.4416], ["As", 0.1145, 0.3772, 0.4118], ["As", 0.3894, 0.1199, 0.406], ["As", 0.1088, 0.8708, 0.4057], ["As", 0.3788, 0.6332, 0.4035], ["As", 0.5894, 0.3825, 0.3995], ["As", 0.8856, 0.1283, 0.4043], ["As", 0.6257, 0.8691, 0.4054], ["As", 0.8972, 0.6189, 0.3938], ["Al", 0.0091, 0.254, 0.3615], ["In", 0.2484, 0.0013, 0.361], ["Al", 0.006, 0.7529, 0.3558], ["In", 0.2447, 0.4952, 0.3611], ["Al", 0.4964, 0.2436, 0.3577], ["In", 0.7508, 0.0019, 0.3591], ["Al", 0.5013, 0.7517, 0.3596], ["In", 0.7422, 0.4922, 0.3578], ["As", 0.1142, 0.125, 0.3141], ["As", 0.3858, 0.375, 0.3141], ["As", 0.1142, 0.625, 0.3141], ["As", 0.3858, 0.875, 0.3141], ["As", 0.6142, 0.125, 0.3141], ["As", 0.8858, 0.375, 0.3141], ["As", 0.6142, 0.625, 0.3141], ["As", 0.8858, 0.875, 0.3141], ["Al", 0.0, 0.0, 0.2693], ["In", 0.25, 0.25, 0.2693], ["Al", 0.0, 0.5, 0.2693], ["In", 0.25, 0.75, 0.2693], ["Al", 0.5, 0.0, 0.2693], ["In", 0.75, 0.25, 0.2693], ["Al", 0.5, 0.5, 0.2693], ["In", 0.75, 0.75, 0.2693], ["As", 0.1142, 0.375, 0.2244], ["As", 0.3858, 0.125, 0.2244], ["As", 0.1142, 0.875, 0.2244], ["As", 0.3858, 0.625, 0.2244], ["As", 0.6142, 0.375, 0.2244], ["As", 0.8858, 0.125, 0.2244], ["As", 0.6142, 0.875, 0.2244], ["As", 0.8858, 0.625, 0.2244], ["Al", 0.0, 0.25, 0.1795], ["In", 0.25, 0.0, 0.1795], ["Al", 0.0, 0.75, 0.1795], ["In", 0.25, 0.5, 0.1795], ["Al", 0.5, 0.25, 0.1795], ["In", 0.75, 0.0, 0.1795], ["Al", 0.5, 0.75, 0.1795], ["In", 0.75, 0.5, 0.1795], ["As", 0.1142, 0.125, 0.1346], ["As", 0.3858, 0.375, 0.1346], ["As", 0.1142, 0.625, 0.1346], ["As", 0.3858, 0.875, 0.1346], ["As", 0.6142, 0.125, 0.1346], ["As", 0.8858, 0.375, 0.1346], ["As", 0.6142, 0.625, 0.1346], ["As", 0.8858, 0.875, 0.1346], ["Al", 0.9981, 0.0038, 0.0884], ["In", 0.2465, 0.2513, 0.0891], ["Al", 0.9984, 0.4999, 0.09], ["In", 0.2484, 0.7536, 0.0892], ["Al", 0.4944, 0.0012, 0.0891], ["In", 0.7476, 0.2544, 0.0882], ["Al", 0.5047, 0.4983, 0.0911], ["In", 0.7403, 0.7592, 0.0931], ["As", 0.123, 0.3875, 0.0442], ["As", 0.3685, 0.1186, 0.0415], ["As", 0.1018, 0.8663, 0.0428], ["As", 0.4067, 0.6389, 0.0504], ["As", 0.6082, 0.3758, 0.0423], ["As", 0.8922, 0.1407, 0.0418], ["As", 0.5985, 0.8666, 0.0474], ["As", 0.8648, 0.6193, 0.0524], ["Al", 0.0159, 0.2774, 0.9927], ["In", 0.2122, 0.0085, 0.9955], ["Al", 0.9646, 0.7369, 0.004], ["In", 0.2964, 0.4966, 0.0078], ["Al", 0.4659, 0.2689, 0.9996], ["In", 0.7547, 0.9833, 0.016], ["Al", 0.4988, 0.7144, 0.9845], ["In", 0.7209, 0.5303, 0.9997], ["O", 0.7181, 0.2838, 0.834], ["Y", 0.2424, 0.3644, 0.6497], ["Y", 0.7771, 0.1518, 0.707], ["Si", 0.3248, 0.9132, 0.7691], ["Y", 0.8441, 0.915, 0.541], ["O", 0.4327, 0.5542, 0.8996], ["O", 0.4479, 0.5515, 0.6494], ["O", 0.4166, 0.2117, 0.8988], ["O", 0.3749, 0.7522, 0.6188], ["Si", 0.0483, 0.105, 0.5255], ["O", 0.9849, 0.8906, 0.6], ["O", 0.7388, 0.6757, 0.8388], ["Y", 0.3464, 0.8993, 0.6625], ["Si", 0.4241, 0.7682, 0.5088], ["O", 0.4219, 0.4203, 0.4727], ["O", 0.3054, 0.8189, 0.8048], ["Y", 0.2374, 0.4186, 0.8025], ["O", 0.0709, 0.062, 0.4801], ["O", 0.0924, 0.7179, 0.6365], ["Si", 0.347, 0.6563, 0.9138], ["O", 0.3344, 0.5737, 0.5805], ["O", 0.9712, 0.3939, 0.966], ["Si", 0.578, 0.8986, 0.9272], ["O", 0.6386, 0.1812, 0.8951], ["Si", 0.7569, 0.5192, 0.4897], ["Si", 0.6412, 0.1766, 0.8459], ["O", 0.7061, 0.2958, 0.7273], ["Si", 0.4853, 0.5081, 0.8573], ["O", 0.2478, 0.3145, 0.5866], ["O", 0.2373, 0.5829, 0.7671], ["O", 0.4604, 0.9232, 0.7727], ["O", 0.6811, 0.0543, 0.8288], ["O", 0.969, 0.111, 0.7055], ["O", 0.0469, 0.4772, 0.7969], ["O", 0.1289, 0.5037, 0.6492], ["O", 0.0192, 0.6322, 0.7085], ["Si", 0.4319, 0.6291, 0.6092], ["O", 0.4726, 0.6022, 0.8231], ["Si", 0.9407, 0.4019, 0.8113], ["Y", 0.8649, 0.5765, 0.5839], ["O", 0.3641, 0.7652, 0.8837], ["Si", 0.3048, 0.5898, 0.7251], ["O", 0.876, 0.7155, 0.6348], ["O", 0.4474, 0.6345, 0.4987], ["Si", 0.5247, 0.1466, 0.9202], ["Y", 0.2147, 0.7294, 0.5812], ["O", 0.4186, 0.3894, 0.8469], ["O", 0.1996, 0.9129, 0.6174], ["O", 0.9932, 0.8704, 0.6832], ["O", 0.7435, 0.2842, 0.5922], ["Y", 0.2019, 0.8324, 0.8602], ["Si", 0.8433, 0.8901, 0.9392], ["Si", 0.7126, 0.4225, 0.8322], ["O", 0.8512, 0.6222, 0.4835], ["O", 0.5132, 0.8522, 0.6861], ["O", 0.7767, 0.027, 0.7583], ["Si", 0.2298, 0.0961, 0.8201], ["O", 0.8614, 0.7086, 0.7699], ["Y", 0.495, 0.7813, 0.828], ["O", 0.5111, 0.0117, 0.9123], ["O", 0.0965, 0.6755, 0.8467], ["O", 0.0638, 0.6207, 0.5575], ["O", 0.9893, 0.2972, 0.8384], ["Si", 0.601, 0.2674, 0.5909], ["O", 0.5396, 0.1822, 0.9665], ["Y", 0.8296, 0.6685, 0.7038], ["O", 0.516, 0.8108, 0.5434], ["O", 0.6738, 0.4519, 0.7865], ["O", 0.5044, 0.8506, 0.9642], ["Si", 0.6382, 0.1141, 0.5178], ["O", 0.592, 0.0976, 0.7013], ["Y", 0.0789, 0.9609, 0.7345], ["Si", 0.4269, 0.3724, 0.7234], ["Si", 0.843, 0.3506, 0.6202], ["O", 0.3006, 0.2658, 0.5125], ["O", 0.8431, 0.4629, 0.84], ["O", 0.1001, 0.1304, 0.8072], ["O", 0.5531, 0.0804, 0.4815], ["O", 0.5971, 0.8104, 0.8899], ["O", 0.8902, 0.2518, 0.6532], ["O", 0.6396, 0.5545, 0.4696], ["O", 0.2849, 0.7668, 0.5193], ["O", 0.3165, 0.4559, 0.7067], ["O", 0.196, 0.4474, 0.5282], ["Si", 0.5192, 0.5745, 0.6914], ["O", 0.0144, 0.5268, 0.9021], ["Si", 0.0451, 0.0648, 0.9296], ["O", 0.5747, 0.2151, 0.6357], ["O", 0.0108, 0.6268, 0.973], ["O", 0.4289, 0.8597, 0.4718], ["O", 0.8732, 0.8483, 0.9865], ["O", 0.2354, 0.6624, 0.6914], ["O", 0.8245, 0.416, 0.4632], ["Si", 0.9567, 0.521, 0.9471], ["O", 0.8521, 0.7868, 0.9093], ["O", 0.9207, 0.0027, 0.9319], ["O", 0.5283, 0.377, 0.5797], ["Si", 0.0929, 0.9871, 0.603], ["O", 0.421, 0.2672, 0.6904], ["O", 0.4042, 0.0686, 0.6562], ["O", 0.5553, 0.6339, 0.5862], ["O", 0.2668, 0.8935, 0.7238], ["O", 0.7293, 0.8415, 0.6915], ["O", 0.9384, 0.38, 0.586], ["O", 0.2423, 0.009, 0.8559], ["O", 0.7253, 0.2125, 0.4993], ["O", 0.7094, 0.9378, 0.9452], ["O", 0.3906, 0.3489, 0.7683], ["O", 0.1474, 0.9741, 0.9368], ["O", 0.6487, 0.7973, 0.7825], ["Si", 0.9796, 0.8034, 0.6414], ["O", 0.8745, 0.357, 0.7709], ["O", 0.7633, 0.4772, 0.5366], ["Y", 0.051, 0.6702, 0.7798], ["Si", 0.4975, 0.157, 0.6715], ["Y", 0.4038, 0.4379, 0.5387], ["Si", 0.6233, 0.7964, 0.6653], ["Si", 0.0122, 0.1811, 0.666], ["O", 0.1016, 0.6049, 0.476], ["O", 0.0663, 0.1586, 0.9661], ["Si", 0.1992, 0.3084, 0.5413], ["O", 0.2687, 0.0405, 0.7767], ["O", 0.0806, 0.2411, 0.5316], ["O", 0.077, 0.8517, 0.7823], ["O", 0.6986, 0.0007, 0.5343], ["O", 0.5131, 0.1905, 0.8279], ["Y", 0.6121, 0.9337, 0.7383], ["O", 0.2036, 0.4751, 0.8607], ["O", 0.0432, 0.1278, 0.8856], ["O", 0.3711, 0.6625, 0.9622], ["O", 0.3725, 0.3652, 0.981], ["O", 0.2086, 0.64, 0.9124], ["Si", 0.7706, 0.7601, 0.8029], ["O", 0.1203, 0.0253, 0.5566], ["O", 0.8938, 0.0943, 0.8248], ["O", 0.8187, 0.5386, 0.9439], ["O", 0.6244, 0.8232, 0.6169], ["O", 0.8023, 0.474, 0.6341], ["Si", 0.0023, 0.1624, 0.8406], ["O", 0.5746, 0.1729, 0.5562], ["O", 0.989, 0.4533, 0.5068], ["Si", 0.1128, 0.6197, 0.673], ["O", 0.7427, 0.746, 0.5558], ["Si", 0.7562, 0.4062, 0.7491], ["O", 0.7824, 0.5088, 0.7199], ["Si", 0.798, 0.011, 0.8071], ["Si", 0.6138, 0.7557, 0.5731], ["Y", 0.8709, 0.3082, 0.5297], ["O", 0.4341, 0.6396, 0.7236], ["Si", 0.0921, 0.5367, 0.52], ["O", 0.9162, 0.101, 0.5379], ["Si", 0.4107, 0.2525, 0.8518], ["O", 0.2886, 0.2213, 0.8303], ["O", 0.8254, 0.882, 0.819], ["Y", 0.7212, 0.6602, 0.9026], ["O", 0.6213, 0.6447, 0.9675], ["O", 0.0464, 0.092, 0.6293], ["Si", 0.1268, 0.5736, 0.8791], ["O", 0.6246, 0.6569, 0.6778], ["O", 0.5384, 0.4505, 0.7113], ["O", 0.1189, 0.2588, 0.6741], ["O", 0.6225, 0.4765, 0.8657], ["O", 0.8889, 0.8913, 0.4758]]}, "structure_after_r2scan": {"lattice_angstrom": [[11.771, 0.0, 0.0], [0.0, 11.771, 0.0], [0.0, 0.0, 32.786]], "sites_fractional": [["Al", 0.9825, 0.9856, 0.448], ["In", 0.3073, 0.2952, 0.4488], ["Al", 0.9636, 0.5204, 0.4569], ["In", 0.225, 0.7303, 0.4516], ["Al", 0.4961, 0.9815, 0.4505], ["In", 0.7349, 0.2638, 0.4376], ["Al", 0.4962, 0.5447, 0.4566], ["In", 0.7977, 0.7614, 0.4413], ["As", 0.1146, 0.3769, 0.4128], ["As", 0.3889, 0.1219, 0.4061], ["As", 0.1097, 0.8711, 0.405], ["As", 0.3794, 0.6357, 0.4034], ["As", 0.5902, 0.3826, 0.4001], ["As", 0.8862, 0.1304, 0.4046], ["As", 0.6259, 0.8701, 0.4061], ["As", 0.8967, 0.6185, 0.3941], ["Al", 0.0094, 0.255, 0.3613], ["In", 0.2494, 0.0021, 0.3607], ["Al", 0.0053, 0.7523, 0.3558], ["In", 0.2445, 0.4959, 0.3614], ["Al", 0.497, 0.2442, 0.3576], ["In", 0.7514, 0.0025, 0.3593], ["Al", 0.5025, 0.7535, 0.3594], ["In", 0.7422, 0.4923, 0.3578], ["As", 0.1142, 0.125, 0.3141], ["As", 0.3858, 0.375, 0.3141], ["As", 0.1142, 0.625, 0.3141], ["As", 0.3858, 0.875, 0.3141], ["As", 0.6142, 0.125, 0.3141], ["As", 0.8858, 0.375, 0.3141], ["As", 0.6142, 0.625, 0.3141], ["As", 0.8858, 0.875, 0.3141], ["Al", 0.0, 0.0, 0.2693], ["In", 0.25, 0.25, 0.2693], ["Al", 0.0, 0.5, 0.2693], ["In", 0.25, 0.75, 0.2693], ["Al", 0.5, 0.0, 0.2693], ["In", 0.75, 0.25, 0.2693], ["Al", 0.5, 0.5, 0.2693], ["In", 0.75, 0.75, 0.2693], ["As", 0.1142, 0.375, 0.2244], ["As", 0.3858, 0.125, 0.2244], ["As", 0.1142, 0.875, 0.2244], ["As", 0.3858, 0.625, 0.2244], ["As", 0.6142, 0.375, 0.2244], ["As", 0.8858, 0.125, 0.2244], ["As", 0.6142, 0.875, 0.2244], ["As", 0.8858, 0.625, 0.2244], ["Al", 0.0, 0.25, 0.1795], ["In", 0.25, 0.0, 0.1795], ["Al", 0.0, 0.75, 0.1795], ["In", 0.25, 0.5, 0.1795], ["Al", 0.5, 0.25, 0.1795], ["In", 0.75, 0.0, 0.1795], ["Al", 0.5, 0.75, 0.1795], ["In", 0.75, 0.5, 0.1795], ["As", 0.1142, 0.125, 0.1346], ["As", 0.3858, 0.375, 0.1346], ["As", 0.1142, 0.625, 0.1346], ["As", 0.3858, 0.875, 0.1346], ["As", 0.6142, 0.125, 0.1346], ["As", 0.8858, 0.375, 0.1346], ["As", 0.6142, 0.625, 0.1346], ["As", 0.8858, 0.875, 0.1346], ["Al", 0.999, 0.0027, 0.0879], ["In", 0.2485, 0.2482, 0.0895], ["Al", 0.9976, 0.4997, 0.0901], ["In", 0.2498, 0.7522, 0.0891], ["Al", 0.4959, 0.9998, 0.0891], ["In", 0.7488, 0.2529, 0.0882], ["Al", 0.5052, 0.498, 0.0906], ["In", 0.7413, 0.7582, 0.093], ["As", 0.1182, 0.381, 0.045], ["As", 0.3697, 0.1154, 0.0414], ["As", 0.1032, 0.8643, 0.042], ["As", 0.4065, 0.6383, 0.0491], ["As", 0.6095, 0.3742, 0.0417], ["As", 0.8929, 0.1407, 0.0405], ["As", 0.5983, 0.8641, 0.0465], ["As", 0.8652, 0.6186, 0.0515], ["Al", 0.0164, 0.2746, 0.9915], ["In", 0.2133, 0.0067, 0.9944], ["Al", 0.9661, 0.7364, 0.0035], ["In", 0.2901, 0.4894, 0.0108], ["Al", 0.4649, 0.2666, 0.0003], ["In", 0.7531, 0.9846, 0.0152], ["Al", 0.502, 0.7196, 0.9838], ["In", 0.7212, 0.5301, 0.9989], ["O", 0.715, 0.2882, 0.8323], ["Y", 0.2402, 0.3684, 0.6492], ["Y", 0.7766, 0.1572, 0.7076], ["Si", 0.3214, 0.9173, 0.7692], ["Y", 0.8455, 0.916, 0.5395], ["O", 0.4331, 0.5614, 0.8996], ["O", 0.449, 0.5562, 0.6494], ["O", 0.412, 0.2109, 0.8982], ["O", 0.3763, 0.7558, 0.6186], ["Si", 0.0506, 0.1069, 0.5249], ["O", 0.9881, 0.8942, 0.5986], ["O", 0.7401, 0.6775, 0.8382], ["Y", 0.3461, 0.9036, 0.6625], ["Si", 0.4254, 0.7702, 0.5082], ["O", 0.4219, 0.423, 0.4724], ["O", 0.2988, 0.8252, 0.8053], ["Y", 0.2356, 0.4257, 0.8023], ["O", 0.0733, 0.0602, 0.4801], ["O", 0.0911, 0.7215, 0.6358], ["Si", 0.3491, 0.6653, 0.9137], ["O", 0.3355, 0.5759, 0.5806], ["O", 0.9778, 0.3926, 0.964], ["Si", 0.5825, 0.9011, 0.9254], ["O", 0.6345, 0.1916, 0.8946], ["Si", 0.7583, 0.5209, 0.4897], ["Si", 0.638, 0.1826, 0.8455], ["O", 0.7073, 0.3043, 0.7257], ["Si", 0.4823, 0.5122, 0.8571], ["O", 0.2419, 0.3134, 0.5872], ["O", 0.2353, 0.5883, 0.7661], ["O", 0.4578, 0.9239, 0.7725], ["O", 0.6788, 0.0593, 0.8296], ["O", 0.9673, 0.1155, 0.7053], ["O", 0.0448, 0.4851, 0.7978], ["O", 0.1266, 0.507, 0.6496], ["O", 0.0185, 0.6384, 0.7081], ["Si", 0.4329, 0.6326, 0.6089], ["O", 0.4682, 0.6053, 0.8226], ["Si", 0.939, 0.4079, 0.8112], ["Y", 0.8643, 0.5801, 0.5826], ["O", 0.3681, 0.7733, 0.8832], ["Si", 0.3038, 0.595, 0.7242], ["O", 0.8749, 0.7201, 0.6336], ["O", 0.4494, 0.6367, 0.498], ["Si", 0.5225, 0.1486, 0.9194], ["Y", 0.216, 0.733, 0.5808], ["O", 0.415, 0.3931, 0.8482], ["O", 0.2004, 0.9168, 0.6177], ["O", 0.9893, 0.874, 0.6816], ["O", 0.7429, 0.2864, 0.5926], ["Y", 0.2032, 0.8402, 0.8638], ["Si", 0.8458, 0.8887, 0.9386], ["Si", 0.7102, 0.4269, 0.8312], ["O", 0.8527, 0.6234, 0.4841], ["O", 0.5132, 0.8589, 0.6857], ["O", 0.7752, 0.0329, 0.7592], ["Si", 0.2279, 0.1015, 0.8192], ["O", 0.8614, 0.7154, 0.7698], ["Y", 0.4919, 0.7849, 0.8271], ["O", 0.5164, 0.014, 0.9096], ["O", 0.0949, 0.6866, 0.8467], ["O", 0.0658, 0.6247, 0.5571], ["O", 0.9885, 0.3019, 0.8375], ["Si", 0.6013, 0.268, 0.5911], ["O", 0.5354, 0.1804, 0.966], ["Y", 0.8306, 0.6787, 0.7036], ["O", 0.5178, 0.8128, 0.5427], ["O", 0.6733, 0.4582, 0.7855], ["O", 0.5105, 0.8553, 0.963], ["Si", 0.6385, 0.1148, 0.5179], ["O", 0.5917, 0.1031, 0.7023], ["Y", 0.0772, 0.9657, 0.732], ["Si", 0.4273, 0.3793, 0.7236], ["Si", 0.8434, 0.3532, 0.6196], ["O", 0.3035, 0.2695, 0.5132], ["O", 0.8406, 0.4657, 0.8403], ["O", 0.0978, 0.1338, 0.8068], ["O", 0.5523, 0.0842, 0.4816], ["O", 0.5999, 0.8111, 0.8886], ["O", 0.8903, 0.2554, 0.6531], ["O", 0.6407, 0.5563, 0.4698], ["O", 0.2871, 0.7682, 0.5197], ["O", 0.3171, 0.4615, 0.7061], ["O", 0.1969, 0.4496, 0.5288], ["Si", 0.519, 0.5811, 0.6914], ["O", 0.0169, 0.5323, 0.9014], ["Si", 0.0475, 0.0634, 0.9282], ["O", 0.5737, 0.2181, 0.6361], ["O", 0.0125, 0.6253, 0.9729], ["O", 0.4293, 0.8627, 0.4717], ["O", 0.8753, 0.8491, 0.986], ["O", 0.2343, 0.6671, 0.6905], ["O", 0.8258, 0.4169, 0.4637], ["Si", 0.9591, 0.5206, 0.9464], ["O", 0.8532, 0.7831, 0.9097], ["O", 0.9244, 0.9998, 0.9298], ["O", 0.5277, 0.3768, 0.5792], ["Si", 0.0948, 0.9918, 0.6028], ["O", 0.4237, 0.2724, 0.6917], ["O", 0.4022, 0.0741, 0.658], ["O", 0.5565, 0.637, 0.5863], ["O", 0.2654, 0.8979, 0.7236], ["O", 0.7286, 0.8492, 0.6912], ["O", 0.9397, 0.3787, 0.5855], ["O", 0.242, 0.0151, 0.8552], ["O", 0.726, 0.2137, 0.5003], ["O", 0.7132, 0.9395, 0.9434], ["O", 0.3895, 0.3582, 0.7686], ["O", 0.1495, 0.9712, 0.9338], ["O", 0.6485, 0.8026, 0.7825], ["Si", 0.9787, 0.8073, 0.6397], ["O", 0.8737, 0.3654, 0.7703], ["O", 0.7633, 0.4785, 0.5366], ["Y", 0.0512, 0.6779, 0.7797], ["Si", 0.4972, 0.162, 0.6723], ["Y", 0.4053, 0.4413, 0.5379], ["Si", 0.6231, 0.8029, 0.6649], ["Si", 0.0116, 0.1854, 0.666], ["O", 0.1038, 0.6054, 0.4757], ["O", 0.069, 0.1534, 0.9659], ["Si", 0.1996, 0.3104, 0.5412], ["O", 0.2693, 0.0468, 0.7762], ["O", 0.0815, 0.2439, 0.5296], ["O", 0.07, 0.8585, 0.779], ["O", 0.6991, 0.0, 0.5332], ["O", 0.5099, 0.1957, 0.8273], ["Y", 0.6106, 0.9391, 0.7386], ["O", 0.2063, 0.4875, 0.8599], ["O", 0.044, 0.1334, 0.8855], ["O", 0.3727, 0.6758, 0.9614], ["O", 0.3694, 0.3624, 0.9826], ["O", 0.2099, 0.6523, 0.9112], ["Si", 0.77, 0.7649, 0.803], ["O", 0.1251, 0.0328, 0.5571], ["O", 0.8918, 0.0986, 0.8264], ["O", 0.8207, 0.5361, 0.9432], ["O", 0.6246, 0.8272, 0.6164], ["O", 0.8046, 0.4777, 0.6329], ["Si", 0.0015, 0.1672, 0.8405], ["O", 0.5773, 0.1702, 0.5575], ["O", 0.9898, 0.4564, 0.5075], ["Si", 0.1111, 0.6245, 0.6725], ["O", 0.7436, 0.7475, 0.5557], ["Si", 0.7563, 0.4147, 0.748], ["O", 0.782, 0.5185, 0.7193], ["Si", 0.7962, 0.0161, 0.8081], ["Si", 0.6147, 0.7584, 0.5728], ["Y", 0.8726, 0.3093, 0.5292], ["O", 0.4325, 0.6465, 0.7231], ["Si", 0.0936, 0.5392, 0.5198], ["O", 0.9189, 0.1012, 0.5377], ["Si", 0.4072, 0.2562, 0.8517], ["O", 0.2859, 0.227, 0.8294], ["O", 0.8235, 0.8868, 0.8199], ["Y", 0.7221, 0.6583, 0.9019], ["O", 0.6227, 0.6456, 0.9666], ["O", 0.0461, 0.0946, 0.6298], ["Si", 0.1271, 0.584, 0.8786], ["O", 0.624, 0.6641, 0.6779], ["O", 0.5383, 0.4582, 0.712], ["O", 0.1185, 0.2624, 0.6748], ["O", 0.6195, 0.4795, 0.8647], ["O", 0.8909, 0.8916, 0.475]]}, "definitions": "The barrier for holes is the channel's valence edge less the insulator's, and that for electrons is the insulator's conduction edge less the channel's. By our own rule, the glass's valence edge passes over one filled level for every 20 anions, which in oxides usually puts it 0.2 to 0.7 eV under the highest, and with nitrogen can put it further. Its conduction edge passes over up to as many empty levels that are spread over fewer than ten atoms.", "run_times": ["r²SCAN and HSE06 on the channel's crystal in our DFT code (8 atoms): 322 s on 16 vCPUs (Intel Xeon).", "melt, quench and vibrations of the glass with PET-MAD, 6 runs (114 atoms): 1,018 to 1,078 s each on 4 vCPUs (Intel Xeon).", "r²SCAN relaxation of the glass in our DFT code, 6 runs (114 atoms): 362 to 572 s each on 16 vCPUs (AMD EPYC, Intel Xeon).", "levels of the glass in our DFT code, once with HSE06 and twice with dielectric-dependent PBE0, 6 runs (114 atoms): 192 to 746 s each on 16 vCPUs (AMD EPYC, Intel Xeon).", "melt and quench of the insulator on the channel with PET-MAD, 10 runs (251 atoms): 737 to 5,309 s each on 16 vCPUs (AMD EPYC, Intel Xeon).", "r²SCAN relaxation of the stack in our DFT code, 10 runs (251 atoms): 177 to 470 s each on 16 vCPUs (AMD EPYC, Intel Xeon)."]}